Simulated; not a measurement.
{"formula": "CuAlTe2", "space_group": "I-42d", "property": "a calculation that gave no result", "of": "the paramagnet's gap, local moments and mass enhancement, from its d electrons' repulsion", "method": {"name": "DFT+DMFT, starting from the crystal as relaxed in r²SCAN+rVV10", "program": "Quantum ESPRESSO 7.5", "settings": {"double_counting": "fixed", "bands": "pbesol", "kelvin": 600, "anion_u": true}, "in_general": "Dynamical mean-field theory solves open d shells' density–density repulsion by quantum Monte Carlo, without magnetic order, spin–orbit coupling or correlations between atoms. It starts from DFT, with a fixed U lowering anions' p levels. U is from linear response (±0.5 eV), and J 70% of the atom's. Gaps are mostly within 1 eV of measurement (Fe₂O₃'s is nearly doubled), γ within about threefold. Some Mott insulators stay metallic. This calculation starts from PBEsol's bands. In our tests its gaps on r²SCAN's and PBEsol's bands differed by up to about 0.8 eV, either way. On r²SCAN's its γ was lower in 9 of 10 metals, typically by 15%, and so further below measurement in 8. On r²SCAN's bands over a third of the high-spin oxides of Mn, Fe and Co didn't settle, and so got no values. On PBEsol's, the fluoride MnF₂'s gap is 2 to 4 eV too narrow. Quantum ESPRESSO gives the bands and U. TRIQS gives the orbitals and lattice sums, and w2dynamics the Monte Carlo, which TRIQS repeats. Our own scripts run the loop, fit the self-energy, and derive gaps, masses and γ."}, "notes": ["Its times may leave out other runs that it had begun."], "structure": {"cell": {"a": 6.014, "c": 11.955}, "sites": [["Cu", "4a", 0, 0, 0], ["Al", "4b", 0, 0, 0.5], ["Te", "8d", 0.2408, 0.25, 0.125]], "relaxed_in": "r²SCAN+rVV10", "starting_structure": "a calculated one from the Materials Project"}, "notes_on_the_results": {"notes": ["In PBEsol without spin, the d shell of Cu has under 0.25 states in the nearest 1.5 eV of the filled bands or of the empty ones. That is this method's cut-off, so it finds no open shell to correlate."]}, "run_times": {"this_calculation": ["Quantum ESPRESSO, PBEsol ground state with its orbital projections (8 atoms): 11 s on 16 vCPUs (AMD EPYC)."]}}